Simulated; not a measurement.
{"formula": "LiSr2Fe2N3", "space_group": "C2/c", "property": "magnetic ground state among collinear orders", "method": {"name": "r²SCAN", "program": "dft", "known_error": "On insulators without a U in our tests, it told rightly whether a magnet has a net moment or is an antiferromagnet in 124 of 135, missed measured ordered moments by 0.4 μB on average, and gave an order to 9 of 22 that really have none. Its competing phases and elements may have used one too. Put on one zero, their energies agreed within 0.13 meV per atom in nine of ten, but about one magnetic run in fifty ended in another state."}, "notes": ["The moments are spins alone, and a site's is that within a sphere whose radius is about 0.4 of its atom's shortest bond.", "A label such as N2 counts that element's sites, in the structure's order."], "caution": "Some of these results are doubtful; see the notes after them.", "values": {"magnetic_order": "antiferromagnetic", "kind_of_order_is_decided_in_this_method": true, "net_moment_μB_per_formula_unit": 0.0, "site_moments_μB": {"Fe": [2.44, -2.44], "N2": [0.04, -0.04]}, "list_of_orders": [{"order": "the ground state's order (spins opposed in all of the Fe–Fe pairs at 2.41 Å, all at 2.61 Å, none at 4.61 Å and all at 5.13 Å)", "energy_meV_per_magnetic_atom": -460}, {"order": "spins opposed in all of the Fe–Fe pairs at 2.41 Å, all at 2.61 Å, all at 4.61 Å and half at 5.13 Å", "energy_meV_per_magnetic_atom": -459}, {"order": "spins opposed in all of the Fe–Fe pairs at 2.41 Å, all at 2.61 Å, none at 4.61 Å and none at 5.13 Å", "energy_meV_per_magnetic_atom": -457}, {"order": "spins opposed in all of the Fe–Fe pairs at 2.41 Å, none at 2.61 Å, all at 4.61 Å and all at 5.13 Å", "energy_meV_per_magnetic_atom": -273}, {"order": "parallel spins (1.7 μB on Fe)", "energy_meV_per_magnetic_atom": 0}]}, "structure": {"cell": {"a": 6.56, "b": 11.387, "c": 6.558, "beta": 93.45}, "sites": [["Li", "4e", 0, 0.1855, 0.25], ["Sr", "8f", 0.2452, 0.0664, 0.901], ["Fe", "8f", 0.1305, 0.2956, 0.6076], ["N", "4e", 0, 0.5878, 0.25], ["N", "8f", 0.1375, 0.1389, 0.5152]], "relaxed_in": "r²SCAN", "starting_structure": "a calculated one from the Materials Project"}, "ground_state": {"method": "r²SCAN", "program": "dft", "energy_above_hull_meV_per_atom": 0}, "notes_on_the_results": {"notes": ["By their coarse meshes of k-points, the list's energies can be several meV off.", "Spins are opposed in all of the Fe–Fe pairs at 2.41 Å and in all at 2.61 Å. The spins form alternating (1 1 −1) layers, 2.0 to 2.4 Å apart.", "This is the lowest state found from 27 collinear starts. The list's distances and energies, per Fe, are from rougher runs with fewer k-points, on one structure close to the final one. With the two compared states relaxed and with the full k-points, this state lies 423 meV per Fe below parallel spins. The list leaves out further states, from −146 up. In the list, the states at −273 and 0 are metals.", "Without a U, the gap in r²SCAN of a compound with moments on an open d shell can be several times too narrow."]}}